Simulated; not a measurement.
{"formula": "La2Ag5Al5", "space_group": "Pmmm", "property": "relaxed structure and formation energy", "method": {"name": "r²SCAN", "program": "dft", "known_error": "On alloys and other crystals with few anions or none in our tests, it missed measured formation enthalpies by 0.05 eV per atom and volumes by 1.5% on average. Its competing phases and elements may have used one too. Put on one zero, their energies agreed within 0.13 meV per atom in nine of ten, but about one magnetic run in fifty ended in another state."}, "notes": ["A learned potential took the relaxation's first steps, and DFT finished it. No distortion of lower symmetry was looked for, except any that an order of spins or orbitals brings, so the crystal may be unstable against one.", "The hull is built from a list of measured and predicted phases of these elements, in the same method. Most of those were relaxed by a learned potential and then loosely by DFT, which in a few left the potential's cell as it was.", "In our tests the cohesive energies of 22 transition metals missed by 0.4 eV per atom on average, and a compound carries its elements' errors in proportion.", "The states at the Fermi level are averaged over about 0.1 eV.", "A label such as La1 counts that element's sites, in the structure's order.", "The formation energy is relative to double hcp La, fcc Ag and fcc Al.", "Our list of phases has no other structure of this formula, so none was compared."], "structure": {"cell": {"a": 4.431, "b": 5.544, "c": 9.767}, "sites": [["La", "1a", 0, 0, 0], ["La", "1g", 0, 0.5, 0.5], ["Ag", "1d", 0.5, 0, 0.5], ["Ag", "2q", 0, 0, 0.3217], ["Ag", "2r", 0, 0.5, 0.1667], ["Al", "1f", 0.5, 0.5, 0], ["Al", "4v", 0.5, 0.2518, 0.2543]], "relaxed_in": "r²SCAN", "before_relaxation": {"source": "a calculated one from the Alexandria database", "space_group": "Pmmm", "cell": {"a": 4.483, "b": 5.556, "c": 9.804}, "sites": [["La", "1a", 0, 0, 0], ["La", "1g", 0, 0.5, 0.5], ["Ag", "1d", 0.5, 0, 0.5], ["Ag", "2q", 0, 0, 0.3195], ["Ag", "2r", 0, 0.5, 0.1661], ["Al", "1f", 0.5, 0.5, 0], ["Al", "4v", 0.5, 0.2521, 0.2554]]}}, "values": {"formation_energy_eV_per_atom": -0.394, "energy_above_hull_meV_per_atom": 0, "cohesive_energy_eV_per_atom": 3.74, "band_gap_eV": 0.0, "states_at_fermi_level_per_eV_per_atom": 0.32, "unenhanced_sommerfeld_coefficient_mJ_per_K2_per_mol_of_atoms": 0.74, "density_g_per_cm3": 6.59, "volume_Å3_per_atom": 20.0, "magnetic_order": "none", "dimensions_of_bonding": 3, "is_polar": false, "nearest_neighbours_Å": {"Ag–Al": 2.7, "La–Ag": 3.14}, "neighbours": {"La1": "6 Ag (2 at 3.14 and 4 at 3.21 Å) and 12 Al (4 at 3.55 and 8 at 3.61 Å)", "La2": "10 Ag (2 at 3.26, 4 at 3.27 and 4 at 3.55 Å) and 8 Al at 3.54 Å", "Ag1": "4 Al at 2.78 Å, 4 Ag at 2.82 Å and 4 La at 3.55 Å [icosahedron]", "Ag2": "4 Al at 2.70 Å, 5 Ag (2 at 2.82, 2 at 3.16 and 1 at 3.48 Å) and 3 La (1 at 3.14 and 2 at 3.27 Å)", "Ag3": "6 Al at 2.75 Å, 3 Ag (2 at 3.16 and 1 at 3.26 Å) and 3 La (2 at 3.21 and 1 at 3.26 Å)", "Al1": "4 Ag at 2.75 Å, 4 Al at 2.84 Å and 4 La at 3.55 Å [distorted icosahedron]", "Al2": "5 Ag (2 at 2.70, 2 at 2.75 and 1 at 2.78 Å), 3 Al (1 at 2.75, 1 at 2.79 and 1 at 2.84 Å) and 4 La (2 at 3.54 and 2 at 3.61 Å) [icosahedron]"}, "lowest_mixture_of_other_formulas": [{"formula": "LaAg2Al3", "space_group": "P6/mmm", "share_of_atoms": 0.5, "formation_energy_eV_per_atom": -0.414, "structure_is_from": "Alexandria"}, {"formula": "LaAg3Al2", "space_group": "Cmmm", "share_of_atoms": 0.5, "formation_energy_eV_per_atom": -0.359, "structure_is_from": "the Materials Project"}], "energy_above_that_mixture_meV_per_atom": -8}, "notes_on_the_results": {"notes": ["The relaxed crystal is itself among the listed phases, one from Alexandria.", "No lower state came from starting with parallel or opposed spins."]}, "run_times": {"relaxation_and_ground_state": ["The learned potential PET-MAD, first guess at the structure, which DFT may not use (12 atoms): 12 s on 4 vCPUs (Intel Xeon).", "r²SCAN single point, 6 runs (12 atoms): from 17 s to 22 s (both of those: 144 k-points, spin-polarised, light settings) on 4 vCPUs, summing to 1.9 min.", "r²SCAN single point, 5 runs: from 10 s (12 atoms, 378 k-points) to 32 s (24 atoms, 72 k-points, spin-polarised, light settings) on 16 vCPUs (AMD EPYC), summing to 1.7 min.", "r²SCAN relaxation, 2 runs (12 atoms): 12 s (168 k-points, 5 steps) and 15 s (378 k-points, 4 steps) on 16 vCPUs (AMD EPYC).", "r²SCAN single point with band energies (12 atoms, 180 k-points, bands at 192 k-points): 9 s on 16 vCPUs (AMD EPYC).", "Together these used 45 vCPU-minutes."]}}